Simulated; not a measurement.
{"formula": "Sr5V3O12F", "space_group": "P6_3/m", "property": "vacancy", "of": {"defect": "Sr vacancy", "charge": 0}, "method": {"name": "r²SCAN supercell, relaxed in a fixed cell", "program": "dft", "known_error": "In 25 pure metals the vacancy's energy was 0.3 eV from the measured one on average and up to 1.1 eV off, and five vacancies other than O's in compounds with a gap were 0.2 to 1.1 eV too low; no alloy or metallic compound was checked, and of magnetic compounds only two oxides, whose O vacancies were 0.3 and 0.9 eV too high."}, "notes": ["Only the neutral defect was calculated, though in a crystal with a gap a charged one may cost less.", "An element's sites are numbered in the order in which the structure lists them.", "The remaining notes are on the crystal's structure and ground state.", "In our tests on thirteen oxides of pentavalent V, the gap in r²SCAN was from 13% narrower than the measured one to 30% wider, and more often wider."], "structure": {"cell": {"a": 10.008, "c": 7.43}, "sites": [["Sr", "4f", "1/3", "2/3", 0.0011], ["Sr", "6h", 0.0097, 0.2494, 0.25], ["V", "6h", 0.3991, 0.3678, 0.25], ["O", "6h", 0.1656, 0.6825, 0.25], ["O", "6h", 0.5297, 0.1268, 0.25], ["O", "12i", 0.0918, 0.3411, 0.5675], ["F", "2a", 0, 0, 0.25]], "relaxed_in": "r²SCAN", "starting_structure": "a calculated one from the Materials Project"}, "values": {"formation_energy_with_its_atom_put_in_its_element_eV": null, "element_as": null, "change_of_net_moment_muB": null}, "ground_state": {"method": "r²SCAN", "program": "dft", "energy_above_hull_meV_per_atom": 0, "magnetic_order": "none"}, "notes_on_the_results": {"notes": ["Its energy isn't settled. Of the 48 atoms over 5.1 Å away, it moves 4 by more than the 0.5 Å that is allowed. The largest such move is O's 1.16 Å, so the supercell may be too small for it, or the crystal unstable. In a supercell of 84 atoms that repeats every 10.0 Å, the calculation gave 10.81 eV for the vacancy on Sr1, against fcc Sr (space group Fm-3m, ferromagnetic in r²SCAN, unlike the real metal; the moments lower that metal by about 8 meV per Sr atom). A lone vacancy's energy in this crystal may be very different, so nothing here counts as a value. A learned potential (PET-OMat) gave DFT its first guess. Eight further starting structures for DFT had a new bond between two of the vacancy's anions. One of those gave the lowest form."]}, "run_times": {"this_property": ["The learned potential PET-OMat, relaxations of a supercell with a vacancy (83 atoms, 2 defect positions): 4.3 min on 16 vCPUs (AMD EPYC).", "r²SCAN relaxation in a fixed cell, 15 runs (2×2×2 k-mesh): from 30 s (83 atoms, spin-polarised, 5 steps) to 3.6 min (83 atoms, spin-polarised, 8 steps) on 16 vCPUs, summing to 21 min.", "r²SCAN single point, 31 runs (83 atoms): from 22 s to 5.3 min (both of those: 2×2×2 k-mesh, spin-polarised) on 16 vCPUs, summing to 37 min.", "r²SCAN single point, 2 runs (42 atoms): 28 s (16 k-points) and 45 s (36 k-points) on 4 vCPUs (Intel Xeon).", "Together these used 16 vCPU-hours.", "Its runs, timed or not, include those on the perfect crystal, but not any shared ones behind its element's energy."]}}